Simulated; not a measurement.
{"formula": "Y4AlSi4", "space_group": "C2/m", "property": "optical response and colour of a metal", "method": {"name": "r²SCAN", "program": "dft", "known_error": "In our tests on 21 metals, its reflectance near 633 nm missed the measured one by 4 percentage points in the median, but by 19 to 28 in copper, TiN and AuAl₂, and in an earlier test by 38 in VN."}, "notes": ["The spectrum is that of independent particles, without local fields or spin–orbit coupling. The free electrons' damping isn't calculated, but taken as 0.1 eV. The transitions between bands are smeared by 0.1 eV, and their lifetimes, which would smooth peaks and dips, are left out.", "A reflectance is a flat surface's at normal incidence, and the colour is that of its mirror reflection in daylight. They and ε are means over polarisations. The film is free-standing and has that mean ε, and the sunlight is AM1.5G. The sphere is far smaller than the wavelength, and a value for a range is a mean over photon energy.", "The lowest plasmon is taken as the first energy at which ε₁ rises through zero with an ε₂ under 2, or under 5 if that zero is sharp. The strongest peak of energy loss can lie far higher. Over 8 eV ε₁ often grazes zero, so the plasmon can be many eV wide, and another zero could have counted. Its energy hasn't been tested against measurement."], "values": {"unscreened_plasma_energy_of_free_electrons_eV": 2.84, "least_unscreened_plasma_energy_over_polarisations_eV": 2.51, "polarisation_of_plasmon_and_onset": "in the direction in which the crystal conducts best", "lowest_plasmon_eV": 15.1, "interband_onset_eV": null, "reflectance_percent": {"450 nm": 47, "550 nm": 48, "633 nm": 48, "650 nm": 48}, "permittivity_at_633_nm": {"ε1": 7.2, "ε2": 18}, "interband_ε2": {"0.5 eV": 52, "0.75 eV": 24, "1 eV": 15, "1.25 eV": 17, "1.5 eV": 17, "2 eV": 18, "3 eV": 14, "5 eV": 9.4}, "colour_CIELAB": {"L*": 75, "a*": -1, "b*": 2, "C*": 2}, "sunlight_absorbed_by_an_opaque_piece_percent": 51, "daylight_through_a_10_nm_film_percent": 25, "width_of_hyperbolic_range_eV": 0.0, "absorption_of_a_small_sphere_in_water_um2_per_um3": {"400 to 700 nm": 13, "700 to 1350 nm": 5.9}, "mean_interband_ε2_from_800_to_2500_nm": 22}, "structure": {"cell": {"a": 10.512, "b": 4.156, "c": 9.198, "beta": 109.98}, "sites": [["Y", "4i", 0.1072, 0, 0.3834], ["Y", "4i", 0.2487, 0, 0.842], ["Al", "2a", 0, 0, 0], ["Si", "4i", 0.3912, 0, 0.388], ["Si", "4i", 0.4597, 0, 0.1601]], "relaxed_in": "r²SCAN", "starting_structure": "a guess, made by putting other elements into another crystal's structure, and relaxing or resizing it with learned potentials"}, "ground_state": {"method": "r²SCAN", "program": "dft", "energy_above_hull_meV_per_atom": 6, "magnetic_order": "none"}, "notes_on_the_results": {"notes": ["The free electrons' plasma energy is 2.84 eV (3.3 along c, 2.6 perpendicular to the bc plane and 2.5 along b). The plasmon is given for light polarised in the direction in which the crystal conducts best. That polarisation's ε₁ first rises through zero at 1.01 eV, but with an ε₂ of 19 that is too damped to count as a plasmon. The lowest zero that is sharp, or has little loss, is the plasmon at 15.10 eV.", "For light polarised in the direction in which the crystal conducts best, the ε₂ of the transitions between bands is already over 1 at 0.3 eV, the lowest energy that is looked at, so no onset is given. A clear window, in which it stays under 1 just above the plasmon, is looked for only where the plasmon lies under 5 eV.", "At 633 nm, depending on the polarisation, the reflectance runs from 44 to 53%, a contrast of 9 points.", "The absorption of a small sphere of it in water has no strong, clear peak between 0.5 and 5 eV, but rises to 56 μm² per μm³ by 5 eV. The sphere's plasmon needs ε₁ near −3.5 and a small ε₂.", "From 2.57 eV to 3.48 eV, ε₁ is negative for one polarisation and positive for another, and that is the widest of several such stretches. But to count as hyperbolic it has to be larger in size than ε₂ in both, and no such range is 0.05 eV wide. Within that stretch it comes nearest at 2.80 eV, where ε is −4.0 + 18i along c and 7.7 + 15i along b."]}, "run_times": {"this_property": ["r²SCAN single point with independent-particle optics (9 atoms, 384 k-points, 108 bands, k·p interpolation between the k-points): 34 s on 16 vCPUs (AMD EPYC)."]}}